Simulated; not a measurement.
{"what": "the O 1s and Hf 4f XPS lines at a defect", "defect": "interstitial H", "place": "5.9 Å into the amorphous HfO₂ from interface 2, monolayer MoS₂ over amorphous HfO₂", "stack": "amorphous HfO₂ on monolayer MoS₂", "series": ["XPS lines: interstitial H in a stack of amorphous HfO₂ on monolayer MoS₂, by its depth at interface 1, monolayer MoS₂ under amorphous HfO₂"], "model": "The clean cell has 198 atoms and is 12.7 × 11.0 Å in the plane. It repeats 6 Å of monolayer MoS₂ and 13 Å of amorphous HfO₂, with no vacuum. The periodic stack alternates unstrained monolayer MoS₂ with amorphous HfO₂, whose outermost O atoms are 11 Å apart, across van der Waals gaps. One S atom has a weak bond of 2.9 Å to an exposed Hf. The oxide's faces have 2.9 hydroxyl groups per nm². The oxide was melted and quenched alone, between flat walls, on the learned potential NEP89, and then annealed on the learned potential PET-MAD, while a restraint kept the film from polarising along the normal. This one was chosen from 8 that r²SCAN+rVV10 relaxed, by their energies, gaps, built-in fields and odd coordinations. r²SCAN+rVV10 aged it by keeping whichever of 252 local disturbances lowered it without ordering the glass further, and relaxed its atoms and its period. It is one model of many possible local structures.", "method": "XPS binding energies by ΔSCF in VASP 6.6.1, with plane waves to 420 eV and PAW potentials, in the screened hybrid HSE06, the meta-GGA r²SCAN and the GGA PBEsol, each self-consistent. A binding energy is the total energy with one core electron taken from one atom, less the ground state's, with the atoms held. The valence electrons relax about the hole. The hole is spherical and has no spin, and the other core electrons are frozen, so there are no multiplets, spin–orbit splittings, satellites or widths. The structures were relaxed beforehand in our DFT code's HSE06 with D3(BJ). The runs have the one k-point (¼, ¼, ¼). The electron leaves the cell, and the hole's periodic images are removed by this study's own solution of Komsa and Pasquarello's model, with the layers' calculated optical permittivities. That leaves a lone hole at its nearest interface, with the thick layer on each side going on for ever, and with any layer of under 8.5 Å between them as it is. No layer has free carriers. That model has 0.9 Å of vacuum on each side of the monolayer, which best fitted the calculated potential about holes in such stacks. The defect has the lowest form that a search found near its site, from starts that were built by rule or proposed by learned potentials. It's named as it was built, and its bonds show what it became. Only a few of the added and near atoms have a hole. Most near ones were picked for a bond to an added atom or for the largest change of their potential in our DFT code, so they aren't typical. Each charge has the spin that a search for lower electronic states found in our DFT code, and keeps it with the hole. Of the charges that stayed at the defect, those given are up to three that HSE06 has lowest as the Fermi level crosses the gap of monolayer MoS₂, with the one at its top, and the neutral one of a bare O vacancy. None under −4 was tried, and those over +4 only for some impurities and added protons. The defect's own images are removed by that model too, with static permittivities, and its cell is lined up with the clean stack at the far atoms. The PAW files are H, Hf_sv_GW, Mo_sv, O and S_GW. VASP's warning from BRMIX comes once, as a charged cell's run starts from neutral atoms' densities, and is harmless there. Where mixing didn't settle, a run went on by direct minimisation, and any error from FEXCP is that first try's.", "known_errors": "Against measurements, this study's HSE06 values (r²SCAN's at metals) were off on average by 0.32 eV (28.4%) in 55 shifts of atoms at interfaces or defects (with the right sign in 50 of the 51 of 0.3 eV or more), 0.33 eV (12.1%) in 16 shifts between layers (with the right sign in 16 of the 16 of 0.3 eV or more) and 0.42 eV (42% of a typical shift of 1 eV) in 38 lines counted from another element's or from a metal's Fermi level. Our marks are 25% with nine right signs in ten for each of the first two groups, and 0.5 eV for the third. By those, the first misses. Without GeO₂'s values, whose miss led us to change Ge's PAW file, the first group was 0.29 eV (26.6%) off, and the first misses. 49 more measured values have no calculated one. A measured peak's assignment to a bonding is itself often inferred, and some were measured on another shell, as Ga's and Ge's 3d. Of the shifts in the first two groups, O's 12 were 0.50 eV (32.1%) off. As a test of the frozen core, HSE06's shifts between gas molecules were set against all-electron ΔSCF in PySCF: O 1s was, on average over 15 shifts, 0.02 eV (1%) off; Hf 4f was, on average over 3 shifts, 0.29 eV (21%) too large. In r²SCAN, a cell of twice the area moved six shifts in three clean stacks by up to 0.04 eV (4% of a shift of 1 eV), and a 4 × 4 mesh of k-points by up to 0.01. A shift between two layers includes this model's interface dipole. Its error can only be judged from the band offsets, which have the functional's own error too. Over this study's defects the size checks average 0.02, 0.03 and 0.07 eV at charges 0, ±1 and ±2 (about 9, 3 and 6% of the initial-state changes), though far-reaching forms have none. At ±3 and ±4, where few have one, the correction for the defect's images averages 0.4 eV (25%). No higher charge has one, so those are the least sure. ", "conventions": "A shift is positive where the binding energy is higher, and counts from a layer's mean line in the clean stack: O 1s and Hf 4f from that of the amorphous HfO₂. A mean line is that of the layer's regular inner atoms, with their mean initial state and the mean screening of up to three of them. A shift's initial-state part is that of the core's Kohn–Sham level in the ground state, and its final-state part is the rest, which comes from how the hole is screened. Each binding energy is calculated as a difference from the same line in a gas, and put on an absolute scale by the measured O 1s at 539.9 eV in H₂O (as given in Huang, J. Chem. Theory Comput., 20, 7990, 2024). A shift uses no measured value. The valence edge of monolayer MoS₂ is the lone sheet's, at the layer's middle in the clean stack, in each functional's own bands, and a crystal's includes spin–orbit coupling. Its distance from this cell's last filled level is our DFT code's, with r²SCAN's for PBEsol. A measurement from the Fermi level is higher by that level's height over the edge. An IAO charge is an atom's charge in our DFT code's intrinsic atomic orbitals, in HSE06, without the hole. Atoms keep their numbers in the clean stack. A depth counts from the plane that divides two layers, which an interface's own atoms can lie on either side of. Interface 1 is monolayer MoS₂ under amorphous HfO₂. Interface 2 is monolayer MoS₂ over amorphous HfO₂. Added atoms follow the last. A change is an atom's binding energy with the defect, less its own in the clean stack. Places in Å count from the defect's centre, with z across the layers.", "mean_lines_of_the_clean_stack": [{"line": "Hf 4f", "layer": "amorphous HfO₂", "inner_atoms": 26, "of_which_a_hole_counts_in_the_mean": 3, "shift_eV": "the zero", "Hf 4f binding energy from the valence edge of monolayer MoS₂, less that of gaseous HfF₄ from the vacuum, eV": {"HSE06": -10.77, "r²SCAN": -10.34, "PBEsol": -10.14}, "standard_deviation_of_their_initial_state_shifts_in_PBEsol_eV": 0.25, "slope_of_the_layer's_initial_state_shifts_along_z_in_PBEsol_eV_per_nm": 0.07, "part of the line that is screening by the other layers, in the continuum model, eV": 0.0}, {"line": "O 1s", "layer": "amorphous HfO₂", "inner_atoms": 63, "of_which_a_hole_counts_in_the_mean": 3, "shift_eV": "the zero", "O 1s binding energy from the valence edge of monolayer MoS₂, eV": {"HSE06": 528.33, "r²SCAN": 528.68, "PBEsol": 529.02}, "standard_deviation_of_their_initial_state_shifts_in_PBEsol_eV": 0.26, "slope_of_the_layer's_initial_state_shifts_along_z_in_PBEsol_eV_per_nm": 0.07, "part of the line that is screening by the other layers, in the continuum model, eV": 0.0}], "the_same_atoms_in_the_clean_stack": [{"atom": "O130", "place": "6.6 Å into the amorphous HfO₂ from interface 2", "bonds_angstrom": {"Hf86": 1.922, "Hf72": 1.97}, "bond_angles_degrees": [136], "iao_charge": -0.72, "O 1s shift, eV": {"HSE06": -0.54, "r²SCAN": -0.49, "PBEsol": -0.5}, "parts_of_PBEsol's_shift_eV": {"initial_state": -0.45, "final_state": -0.05}}, {"atom": "Hf72", "place": "5.2 Å into the amorphous HfO₂ from interface 2", "bonds_angstrom": {"O130": 1.97, "O115": 2.003, "O102": 2.032, "O185": 2.074, "O173": 2.157, "O104": 2.278}, "iao_charge": 1.52, "Hf 4f shift, eV": {"HSE06": -0.28, "r²SCAN": -0.27, "PBEsol": -0.25}, "parts_of_PBEsol's_shift_eV": {"initial_state": -0.32, "final_state": 0.07}}], "with_the_defect": [{"charge": "+1", "net_spin_moment_mu_B": 0, "Fermi levels at which our DFT code's HSE06 has it lowest of the charges that stayed at the defect, in eV over the valence edge of monolayer MoS₂ where that layer comes nearest, in a gap of 2.12 eV": [0.0, 2.12], "place": "5.9 Å into the amorphous HfO₂ from interface 2", "new_bonds_angstrom": {"Hf52–O143": 2.43, "Hf58–O159": 2.47, "O130–H199": 0.98}, "atoms_with_a_hole": [{"atom": "O130", "which": "bonded to the added H", "place": "6.4 Å into the amorphous HfO₂ from interface 2", "bonds_angstrom": {"H199": 0.98, "Hf86": 2.107, "Hf72": 2.118}, "bond_angles_degrees": [108, 111, 135], "iao_charge": -0.76, "O 1s shift, eV": {"HSE06": 1.68, "r²SCAN": 1.67, "PBEsol": 1.48}, "parts_of_PBEsol's_shift_eV": {"initial_state": 0.79, "final_state": 0.69}, "change_eV": {"HSE06": 2.21, "r²SCAN": 2.16, "PBEsol": 1.97}, "parts_of_PBEsol's_change_eV": {"initial_state": 1.24, "final_state": 0.73}}, {"atom": "Hf72", "which": "2.6 Å from the defect's centre", "place": "5.1 Å into the amorphous HfO₂ from interface 2", "bonds_angstrom": {"O115": 1.987, "O102": 2.011, "O185": 2.073, "O173": 2.077, "O130": 2.118, "O104": 2.273}, "iao_charge": 1.55, "Hf 4f shift, eV": {"HSE06": 0.25, "r²SCAN": 0.21, "PBEsol": 0.18}, "parts_of_PBEsol's_shift_eV": {"initial_state": 0.13, "final_state": 0.05}, "change_eV": {"HSE06": 0.52, "r²SCAN": 0.48, "PBEsol": 0.43}, "parts_of_PBEsol's_change_eV": {"initial_state": 0.45, "final_state": -0.02}}], "near_atoms_angstrom": {"H199": [0.0, 0.0, 0.0], "O130": [0.85, -0.17, -0.46], "O119": [-1.65, -0.04, 0.94], "O145": [-1.4, -1.36, -1.19], "Hf86": [0.49, -1.62, -1.95], "Hf72": [2.49, 0.3, 0.8], "O185": [1.29, 1.89, 1.35], "O106": [0.07, -2.51, 1.16], "O108": [-1.7, 1.66, -1.62], "Hf55": [-1.89, -2.15, 0.71], "Hf91": [-2.17, 2.01, 0.42], "O115": [2.26, -1.3, 1.96], "O133": [-1.21, 2.01, 2.38], "Hf83": [-2.34, -0.14, -2.5], "O129": [-0.34, -0.54, -3.4], "O186": [-0.74, 3.44, -0.1], "O154": [-0.13, -0.07, 3.57]}, "PBEsol's initial-state changes of the near atoms' lines, with no hole, eV": {"O130 1s": 1.24, "O119 1s": 0.25, "O145 1s": 0.11, "Hf86 4f": 0.45, "Hf72 4f": 0.45, "O185 1s": 0.15, "O106 1s": 0.1, "O108 1s": 0.13, "Hf55 4f": 0.12, "Hf91 4f": 0.11, "O115 1s": 0.17, "O133 1s": 0.11, "Hf83 4f": 0.12, "O129 1s": 0.16, "O186 1s": 0.1, "O154 1s": 0.08}}], "agreement_of_the_functionals_on_the_changes": {"margin": 0.1, "all methods": {"on_each_atom's_sign": {"agree": 2, "disagree": 0}, "on_each_pair's_order": {"agree": 1, "disagree": 0}}, "r²SCAN against HSE06": {"on_each_atom's_sign": {"agree": 2, "disagree": 0}, "on_each_pair's_order": {"agree": 1, "disagree": 0}, "mean_difference": -0.045, "mean_absolute_difference_as_percent_of_the_mean_size": 3.3, "mean_absolute_difference_in_changes_between_atoms_as_percent_of_their_mean_size": 0.6}, "PBEsol against HSE06": {"on_each_atom's_sign": {"agree": 2, "disagree": 0}, "on_each_pair's_order": {"agree": 1, "disagree": 0}, "mean_difference": -0.165, "mean_absolute_difference_as_percent_of_the_mean_size": 12.1, "mean_absolute_difference_in_changes_between_atoms_as_percent_of_their_mean_size": 8.9}}, "median minutes for one hole on 32 CPUs, with each functional starting from the last one's orbitals": {"PBEsol": 3.3, "r²SCAN": 4.8, "HSE06": 31.8}, "run_times": ["single points of the ground state in VASP, in PBEsol, then r²SCAN, then HSE06, 2 runs (198 to 199 atoms): 1,935 to 3,165 s each on 32 vCPUs (AMD EPYC, Intel Xeon).", "single points with a core hole in VASP, in PBEsol, then r²SCAN, then HSE06, 10 runs (198 to 199 atoms): 1,949 to 5,006 s each on 32 vCPUs (AMD EPYC)."]}